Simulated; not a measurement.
{"material": "A free film of monoclinic (P2₁/c) ZrO2 with (100) faces, 6 layers of cations thick, at +1.5% biaxial strain, bare", "series": ["A free film of monoclinic (P2₁/c) ZrO2 with (100) faces, 6 layers of cations thick, bare. What changes is the strain.", "A free film of ZrO2 with faces that come from the fluorite cube's {100}, 6 layers of cations thick, at +1.5% biaxial strain, bare. What changes is the phase and its face.", "A free film of a compound in the phase monoclinic (P2₁/c) with (100) faces, 6 layers of cations thick, at +1.5% biaxial strain, bare. What changes is the compound."], "method": "Plane-wave PAW DFT in VASP 6.6.1, with static nuclei and a 600 eV cutoff, on a neutral periodic film of Zr12O24 with 14 Å of vacuum and a dipole correction. It was cut from the crystal's r²SCAN+rVV10 structure (indexed on a cell of 5.130, 5.234 and 5.291 Å at 90.0°, 99.1° and 90.0°), with a face of 5.312 × 5.371 Å at 90.0°. Energies are on a 2×2 k-mesh that is shifted off Γ. Levels are on a 2×2 one with Γ, which can miss a band's edge, and so are HSE06's energies, as differences from r²SCAN+rVV10's. One-shot HSE06 is HSE06's energy and levels on r²SCAN+rVV10's orbitals, without self-consistency. There is no vibrational energy, substrate or electrode. The learned potential PET-MAD, with an electrostatic term of ours, relaxed 183 arrangements of a face on 1 cut between the layers of cations, with the inside held, and then 10 whole films. It also relaxed 4 starts made from the forms that like films take at another thickness or strain, in a smaller cell or in a like compound. With steps from PET-MAD, r²SCAN+rVV10 relaxed 1 structure. No larger cell was searched, and no other phase unless this film or a like one fell into it. Every atom was free, with no symmetry. The other functionals' values are single points on that structure and on its crystal's. By our own marks, a film keeps its phase if at most a twentieth of its middle layers' bonds break, as few are new, and as vectors they lie within 0.42 Å of the crystal's on average. A bond that moves by over 1.2 Å counts as broken.", "known_errors": ["r²SCAN+rVV10's bare surface energies, as means over Wulff shapes, against 17 measured on oxides, nearly all by calorimetry on powders: 28% off on average (our mark is 25%), and 7 are too large in size; the changes between them are 79% off (mark 50%), and 37 of 49 go the right way. This missed our marks. The measurements disagree too: monoclinic ZrO2 has 3.45 J/m² by its heat of solution (Radha et al., 2009), and 1.93 by that of adsorbing water (Drazin and Castro, 2015).", "r²SCAN+rVV10's shifts of the outer atoms, against 18 from diffraction on TiO2, Al2O3, MgO and ZnO: 64% off on average (our mark is 40%), and 12 are too large in size; 16 of 18 have the right sign. This missed our marks.", "The crystals' ionisation energies in HSE06, one-shot or self-consistent, against 9 from photoemission on oxides and GaN: 7% off on average (our mark is 10%), and 3 are too large in size; the changes between them are 71% off (mark 50%), and 24 of 27 go the right way. This missed our marks.", "A search with twice the effort, from another seed, found a lower form, by over 0.02 J/m², in 0 of 40 bare films that keep their phase. The largest gain was 0.00 J/m², or 0% of their mean surface energy.", "The records give the forms so found, but a film with no such start may have missed as much.", "In PBEsol, Quantum ESPRESSO's energies for each area differ from VASP's by 1.1% on average, in 82 of our bare films.", "On average over the 319 of our bare ZrO2 films that had both, one-shot HSE06 differs from self-consistent HSE06 by 0.2% in the energy for each area, +0.05 eV (+0.6%) in the ionisation energy and +0.12 eV (+2.4%) in the gap."], "thickness_at_the_crystal's_density_nm": 1.5, "r²SCAN+rVV10_phase": "Of the 40 bonds that its middle has as cut, it has broken 0, and it has made 0 new. As vectors they lie 0.03 Å from the crystal's. The coordination there is 6.7. So it keeps its phase.", "energies": {"about": "The film's energy over that of its crystal under the same strain, for the area of its two faces, so it's their mean.", "surface_energy_J_per_m2": {"r²SCAN+rVV10": 1.892, "r²SCAN": 1.678, "PBEsol": 1.546, "LDA": 1.76, "one-shot HSE06": 1.574, "HSE06": 1.572, "spread_as_percent_of_the_main_value": 18}, "the_compound's_usual_phase": "monoclinic (P2₁/c)", "the_film's_energy_over_that_phase's_crystal_meV_per_cation": {"r²SCAN+rVV10": 579.5, "r²SCAN": 510.4, "PBEsol": 480.6, "LDA": 562.2, "one-shot HSE06": 489.0, "HSE06": 488.2}, "its_own_crystal's_part_of_that_meV_per_cation": {"r²SCAN+rVV10": 18.1, "r²SCAN": 12.3, "PBEsol": 22.0, "LDA": 40.0, "one-shot HSE06": 22.0, "HSE06": 21.7}}, "r²SCAN+rVV10_stress": {"about": "The film's stress beyond its crystal's, as the mean of its two faces. It's positive where a face would shrink, and x is along the cell's first axis.", "surface_stress_N_per_m": {"xx": -0.04, "yy": -0.34, "xy": 0.0}, "the_crystal's_own_GPa": {"xx": 6.24, "yy": 4.78, "xy": -0.01}}, "levels_eV": {"the_top's_vacuum_over_the_bottom's": {"r²SCAN+rVV10": 0.0, "r²SCAN": 0.0, "PBEsol": 0.0, "LDA": 0.0, "HSE06": 0.0}, "about_the_edges": "Against the vacuum beside each face. The film's own edges are its last filled and first empty levels, wherever in the film they lie. The crystal's edges are those of the bulk, placed by the mean potential at the middle layers' cations, so they leave out surface states and confinement.", "the_film's_own_edges": {"r²SCAN+rVV10": {"top": {"ionisation_energy": 7.55, "electron_affinity": 3.67}, "bottom": {"ionisation_energy": 7.55, "electron_affinity": 3.67}, "gap": 3.88}, "one-shot HSE06": {"top": {"ionisation_energy": 8.28, "electron_affinity": 3.24}, "bottom": {"ionisation_energy": 8.28, "electron_affinity": 3.24}, "gap": 5.04}, "HSE06": {"top": {"ionisation_energy": 8.27, "electron_affinity": 3.34}, "bottom": {"ionisation_energy": 8.27, "electron_affinity": 3.34}, "gap": 4.92}}, "the_crystal's_edges": {"r²SCAN+rVV10": {"top": {"ionisation_energy": 7.83, "electron_affinity": 3.74}, "bottom": {"ionisation_energy": 7.83, "electron_affinity": 3.74}, "gap": 4.1}, "one-shot HSE06": {"top": {"ionisation_energy": 8.56, "electron_affinity": 3.3}, "bottom": {"ionisation_energy": 8.56, "electron_affinity": 3.3}, "gap": 5.26}, "HSE06": {"top": {"ionisation_energy": 8.58, "electron_affinity": 3.41}, "bottom": {"ionisation_energy": 8.58, "electron_affinity": 3.41}, "gap": 5.17}}}, "r²SCAN+rVV10_structure": {"about": "Coordinations are Hoppe's effective ones, with their weighted bond lengths. An anion's charge is Bader's, with its hydrogens'. A face's anions are those down to 1.2 Å under its outer layer of cations.", "space_group_within_0.05_A": "P2_1/c", "its_cut_leaves_two_like_faces": true, "the_crystal": {"coordination": 6.7, "bond_A": 2.152, "bader_charge_e": 2.67, "anions": ["4 O on 3 cations at 2.10 Å, -1.31 e", "4 O on 4 cations at 2.22 Å, -1.36 e"]}, "layers_of_cations_from_the_top": {"coordination": [5.1, 6.6, 6.7, 6.7, 6.6, 5.1], "bond_A": [2.088, 2.148, 2.152, 2.152, 2.148, 2.087], "bader_charge_e": [2.58, 2.66, 2.67, 2.67, 2.66, 2.58]}, "spacings_between_them_A": [2.178, 2.783, 2.223, 2.783, 2.178], "their_changes_from_the_crystal's_percent": [-2.3, 0.2, -0.3, 0.2, -2.3], "each_face's_anions_and_any_foreign_ones_inside": {"top": ["2 O on 2 cations at 1.98 Å, -1.21 e", "2 O on 4 cations at 2.27 Å, -1.39 e"], "bottom": ["2 O on 2 cations at 1.98 Å, -1.21 e", "2 O on 4 cations at 2.27 Å, -1.39 e"]}, "cell_A": [[5.312, 0.0, 0.0], [0.0, 5.371, 0.0], [0.0, 0.0, 28.2]], "fractional_positions": {"O": "0.8094 0.0754 0.7520; 0.6940 0.5753 0.7520; 0.2397 0.5396 0.6891; 0.2632 0.0397 0.6891; 0.7432 0.0045 0.6645; 0.7596 0.5045 0.6645; 0.1641 0.9308 0.6016; 0.3382 0.4309 0.6016; 0.6609 0.7669 0.5757; 0.8414 0.2670 0.5757; 0.2413 0.6889 0.5096; 0.2607 0.1890 0.5096; 0.7412 0.1570 0.4904; 0.7607 0.6570 0.4904; 0.1605 0.0787 0.4243; 0.3412 0.5788 0.4243; 0.6639 0.9149 0.3984; 0.8383 0.4149 0.3984; 0.2593 0.3410 0.3355; 0.2429 0.8411 0.3355; 0.7628 0.8058 0.3109; 0.7393 0.3058 0.3109; 0.1935 0.2703 0.2480; 0.3086 0.7703 0.2480", "Zr": "0.5747 0.2788 0.7154; 0.9285 0.7788 0.7153; 0.4491 0.7666 0.6381; 0.0536 0.2665 0.6381; 0.9536 0.9288 0.5394; 0.5483 0.4287 0.5394; 0.0483 0.4172 0.4606; 0.4535 0.9172 0.4606; 0.5533 0.5789 0.3619; 0.9488 0.0789 0.3619; 0.4280 0.0668 0.2847; 0.0743 0.5668 0.2847"}}, "run_times": ["a crystal's r²SCAN+rVV10 relaxation in VASP, with steps from PET-MAD, 2 runs (12 atoms): 274 to 474 s each on 16 vCPUs (AMD EPYC, Intel Xeon).", "a search of the faces with the learned potential PET-MAD, 2 runs (36 atoms): 71 to 151 s each on 16 vCPUs (AMD EPYC).", "a film's r²SCAN+rVV10 relaxation in VASP, with steps from PET-MAD (36 atoms): 591 s on 16 vCPUs (AMD EPYC).", "relaxations with the learned potential PET-MAD (36 atoms): 21 s on 8 vCPUs (AMD EPYC).", "a film's single points in VASP, in r²SCAN+rVV10, r²SCAN, PBEsol and the LDA, with Bader's charges by critic2 (36 atoms): 788 s on 16 vCPUs (Intel Xeon).", "a film's one-shot HSE06 single point in VASP, after one in r²SCAN+rVV10 (36 atoms): 412 s on 16 vCPUs (AMD EPYC).", "a film's HSE06 single point in VASP, after one in r²SCAN+rVV10 (36 atoms): 1,804 s on 32 vCPUs (Intel Xeon).", "a crystal's single points in VASP, in r²SCAN+rVV10, r²SCAN, PBEsol and the LDA, with Bader's charges by critic2, 2 runs (12 atoms): 169 to 187 s each on 8 vCPUs (AMD EPYC).", "a crystal's one-shot HSE06 single point in VASP, after one in r²SCAN+rVV10, 3 runs (12 atoms): 150 to 197 s each on 8 vCPUs (AMD EPYC).", "a crystal's HSE06 single point in VASP, after one in r²SCAN+rVV10, 2 runs (12 atoms): 793 to 854 s each on 16 vCPUs (AMD EPYC).", "a crystal's single points in VASP, in r²SCAN+rVV10, r²SCAN, PBEsol and the LDA, with Bader's charges by critic2 (12 atoms): 179 s on 16 vCPUs (AMD EPYC).", "a crystal's HSE06 single point in VASP, after one in r²SCAN+rVV10 (12 atoms): 1,148 s on 32 vCPUs (AMD EPYC)."]}